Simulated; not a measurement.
{"step": "NCCN* → CCN* + N*", "face": "Ru(10-15)", "about": "Part of a survey of atoms and small clusters of C, B, Si and P, some with N or O, which a precursor or co-reactant might leave in the thermal atomic layer deposition of Ru on itself. The slab was cut from the crystal at rev-vdW-DF2's lattice (a = 2.711, c = 4.276 Å), and is 7.2 Å thick, with its lowest 50% of atoms held. It has narrow (0001) terraces, between steps of both close-packed sorts. In rev-vdW-DF2's tests of this slab with Cl, CO and an adatom, a finer k-mesh than the energies' moved an energy of adsorption by up to 0.01 eV (0.6%), a wider cell (where the site was the same) by 0.01 eV (0.6%), and more held layers by 0.13 eV (7.0%), where the percentages are of those energies' mean size.", "method": "Plane-wave PAW DFT in our DFT code. rev-vdW-DF2 made the structures and vibrations, from starts that learned potentials proposed, and r²SCAN+rVV10, optB88-vdW and RPBE are single points on those structures. optB88-vdW is close kin to rev-vdW-DF2, so their agreement shows little, and RPBE has no dispersion, so it binds large fragments too weakly. A star marks what is adsorbed. Each fragment is alone in its cell on a clean face, where a film that grows is crowded and rough. Energies are electronic, with no zero-point energy unless they say so. The slab is Ru80, with its lowest 40 atoms held, in a cell of 1.35 nm² by 25 Å, with a dipole correction. Its k-mesh is 2×2 shifted for structures and 3×3 for energies, which are extrapolated from a Gaussian smearing of 0.2 eV. Each energy had a search for lower electronic states. rev-vdW-DF2's also tested for a magnet, and the other methods have spin only where it found one. Wavenumbers are with the slab held still, so by the reduced mass the stretch of a bond to one of its atoms is too low, by up to about half where that atom is much the lighter. Reactants and products are each at their lowest found, and apart, from runs that aren't among those timed here. Atoms count as bonded within 1.22 times the sum of their covalent radii plus 0.1 Å, and hollows of different stacking aren't told apart.", "search": "The learned potential PET-MAD began 18 scans and 40 guesses with the bonds half made, and refined the lowest, which it also tried at 24 other places. Another learned potential climbed from 32 copies of the lowest tops. DFT tried 3 of the lowest paths, and a lower one may exist. Moves between sites and conformers are taken to be faster than the step. One calculator jumped between all these structures, which is the likely cause of any warning on its trajectory's energy.", "known_errors": ["Against 15 barriers of small molecules on Ru, Rh, Ir and NiAl, derived from measurements (three are those of functionals that match molecular beams, one of them RPBE), the mean absolute error was 0.41 eV (46% of the mean size) in rev-vdW-DF2, 0.50 (55%) in r²SCAN+rVV10, 0.35 (39%) in optB88-vdW and 0.16 (18%) in RPBE. On average rev-vdW-DF2 put the 7 from the gas 0.56 eV (77%) too low, the 5 splittings on the surface 0.29 eV (31%) too low and the 3 recombinations 0.28 eV (22%) too high. In rev-vdW-DF2, 29 differences between them of over 0.2 eV (0.87 on average) were 58% off, and 86% had the right sign. So rev-vdW-DF2 missed our pass mark (0.2 eV and 25%, with differences under 50% off and 85% right in sign). RPBE met it. Trends between faces are barely tested. No measured case had a halogen, a precursor or a large ligand, or was on Mo or a silicide.", "No measured case had B, Si, P, a bare cluster or a C–C scission, and the error in an energy of formation grows with each atom.", "A random 162 steps were searched again on PET-MAD alone, about three times as hard and from another seed. In rev-vdW-DF2 its top was over 0.1 eV lower (about 14% of a typical barrier) in 24, and that much higher in 11. Only 10 of the lower ones were converged saddles that lead to the products, and those were at most 0.5 eV lower.", "As a test of the program alone, VASP made r²SCAN+rVV10 single points on the same structures for 1099 steps of smaller fragments without spin. Its barriers differed from our DFT code's by a mean 0.004 eV (0.6% of their mean size), and by at most 0.03."], "outcome": "The top is a saddle that was converged on DFT's forces, with a negative curvature along its mode. DFT relaxations from its two sides gave the structures before and after it. Those could stop at 0.05 eV/Å, so either may be a shelf and no true minimum.", "top_above_the_reactants_eV": {"rev-vdW-DF2": 0.94, "r²SCAN+rVV10": 1.03, "optB88-vdW": 0.97, "RPBE": 0.91, "range": "0.12 eV, 12% of their mean size (0.09 eV without RPBE)"}, "reaction_energy_eV": {"rev-vdW-DF2": -1.14, "r²SCAN+rVV10": -1.34, "optB88-vdW": -1.21, "RPBE": -1.38, "range": "0.24 eV, 19% of their mean size (0.20 eV without RPBE)", "signs": "agree"}, "rates": {"about": "By transition-state theory, at kT/h over the highest in free energy of the top and the two sides, with no tunnelling, diffusion or count of equivalent paths. Where two fragments meet, a constant is per site, and is to be multiplied by both coverages. The adsorbate's atoms vibrate harmonically on a rigid slab, with imaginary modes and those under 50 cm⁻¹ raised to that, which understates the entropy of what is loosely bound.", "°C": [200, 300, 400], "forward": {"rev-vdW-DF2_zero_point_change_to_the_top_eV": -0.08, "rev-vdW-DF2_prefactor_over_the_top_at_300_°C_per_s": "1.9e+13", "log10_rate_constant_per_s": {"rev-vdW-DF2": [4.0, 5.7, 6.9], "r²SCAN+rVV10": [3.1, 5.0, 6.3], "optB88-vdW": [3.8, 5.5, 6.7], "RPBE": [4.4, 6.0, 7.2], "range": [1.3, 1.0, 0.9], "range_without_RPBE": [0.9, 0.7, 0.6]}}, "backward": {"rev-vdW-DF2_zero_point_change_to_the_top_eV": -0.06, "rev-vdW-DF2_prefactor_over_the_top_at_300_°C_per_s": "5.6e+12", "log10_rate_constant_per_s": {"rev-vdW-DF2": [-8.9, -5.1, -2.4], "r²SCAN+rVV10": [-11.9, -7.5, -4.5], "optB88-vdW": [-9.8, -5.9, -3.1], "RPBE": [-11.0, -6.9, -3.9], "range": [3.0, 2.4, 2.1], "range_without_RPBE": [3.0, 2.4, 2.1]}}}, "in_rev-vdW-DF2": {"apart": {"NCCN*": "N to 3 Ru; C to 2 Ru; C to 3 Ru; N to 2 Ru", "CCN*": "C to 3 Ru; C to 2 Ru; N to 2 Ru", "N*": "N to 3 Ru"}, "along_the_path": {"before": {"eV_against_the_top_on_the_structures_mesh": -0.83, "parting_N1–C2_Å": 1.37, "bonded": "N to 2 Ru (×2); C to 2 Ru (×2)"}, "top": {"eV_against_the_top_on_the_structures_mesh": 0.0, "parting_N1–C2_Å": 1.94, "bonded": "N to 4 Ru; C to 3 Ru; C to 2 Ru; N to 2 Ru"}, "after": {"eV_against_the_top_on_the_structures_mesh": -0.63, "parting_N1–C2_Å": 2.78, "bonded": "N to 3 Ru; C to 3 Ru; C to 2 Ru; N to 2 Ru"}}, "at_the_top": {"bonds_to_the_slab_Å": {"N1–Ru(s)": [2.0, 2.11, 2.14, 2.29], "C2–Ru(s)": [2.0, 2.16, 2.47], "C3–Ru(s)": [2.19, 2.22], "N4–Ru(s)": [2.01, 2.06]}, "own_bonds_Å": {"C2–C3": 1.42, "C3–N4": 1.36}, "bader_charge_e": -1.88, "bader_charges_e": {"N1": -0.83, "C2": -0.25, "C3": 0.19, "N4": -0.98}, "work_function_eV": {"clean": 4.87, "with_it": 5.03}, "d_band_centre_of_the_bonded_atoms_when_clean_eV": -1.44, "largest_move_of_a_slab_atom_Å": 0.13, "wavenumbers_cm-1": "501i 240 274 296 329 373 422 474 485 642 970 1186", "structure_Å": "N1 0.00 0.00 0.14; C2 -1.70 0.89 0.42; C3 -1.33 2.26 0.43; N4 -0.12 2.80 0.73; Ru(s) -0.87 1.32 -1.52; Ru(s) -0.57 -1.33 -1.43; Ru(s) 1.34 1.61 -0.10; Ru(s) 1.66 -1.09 -0.11; Ru(s) -3.22 2.52 -0.64; Ru(s) -2.98 -0.21 -0.65; Ru(s) 1.00 4.24 -0.08"}}, "run_times": ["a search for a fragment's poses with the learned potential PET-MAD (84 atoms): 942 s on 16 vCPUs (Intel Xeon).", "a search for a step's saddles with the learned potential PET-MAD (84 atoms): 1,041 s on 16 vCPUs (Intel Xeon).", "rev-vdW-DF2 search for a saddle and its ends in our DFT code, with the learned potential PET-MAD choosing the steps (84 atoms): 1,402 s on 16 vCPUs (AMD EPYC).", "rev-vdW-DF2 relaxation of a slab in our DFT code (80 atoms): 45 s on 16 vCPUs (AMD EPYC).", "rev-vdW-DF2 single point on a slab in our DFT code, with a search for lower electronic states, 3 runs (80 to 84 atoms): 31 to 918 s each on 16 vCPUs (AMD EPYC, Intel Xeon).", "r²SCAN+rVV10 single point on a slab in our DFT code, with a search for lower electronic states, 2 runs (80 to 84 atoms): 170 to 1,182 s each on 16 vCPUs (AMD EPYC, Intel Xeon).", "optB88-vdW single point on a slab in our DFT code, with a search for lower electronic states, 2 runs (80 to 84 atoms): 45 to 137 s each on 16 vCPUs (AMD EPYC, Intel Xeon).", "RPBE single point on a slab in our DFT code, with a search for lower electronic states, 2 runs (80 to 84 atoms): 39 to 199 s each on 16 vCPUs (AMD EPYC, Intel Xeon).", "searches for saddles and their ends with a learned potential, and not DFT (84 atoms): 7 s on one shared H100.", "rev-vdW-DF2 force constants of an adsorbate by finite differences in our DFT code (84 atoms): 700 s on 16 vCPUs (AMD EPYC)."]}